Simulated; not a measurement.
{"formula": "La3AgO6", "space_group": "P2/m", "property": "point defect", "of": {"defect": "Zr on La's site", "site": ["La", "2n", 0.3854, 0.5, 0.2258]}, "method": {"name": "r²SCAN supercell at one k-point, searched from several starting structures in PBEsol, relaxed in VASP, given its energies by single points in our DFT code, corrected for its size, and set against HSE06's band edges", "program": "VASP 6.6.1 for the supercells' structures, with our DFT code for their energies, our DFT code for the band edges and the permittivity, and pydefect 0.10.1 for the correction", "known_error": "Twenty donors' levels were 0.15 eV from measured ones on average, but the seven deeper than 0.1 eV were 0.4 off and the worst 1.4; formation energies were 0.5 eV off for Schottky and Frenkel pairs, nearly all in halides, and a like calculation of neutral oxygen vacancies was 0.8 eV off. All those tests but the oxygen vacancies' had VASP's energies for the supercells, and not our DFT code's. The cells weren't relaxed again in our DFT code, which would usually change the energies only slightly."}, "notes": ["The remaining notes are on the crystal's structure and ground state.", "In our tests on oxides and fluorides of Cu or Ag that is beyond divalent, the gap in r²SCAN was typically 45 to 65% narrower than HSE06's, which may itself be too wide."], "caution": "Some of these results are doubtful; see the notes after them.", "values": {"host_band_gap_eV": 2.47, "stable_charges": [1, 0], "further_charges_may_be_stable": true, "transition_levels": [{"charges": "+1/0", "above_valence_band_eV": null, "below_conduction_band_eV": null}], "formation_energy_with_fermi_level_at_valence_band_top_eV": {"+1": -0.3, "0": null}, "formation_energy_with_fermi_level_in_mid_gap_eV": 0.93, "growth_for_these_energies": {"chemical_potentials_from_elements_at_0_K_eV": {"Zr": -10.59, "La": -8.38}, "in_equilibrium_with": ["solid La₂AgO₄ (structure by analogy)", "solid La₂O₃ from the Materials Project", "solid La₂Zr₂O₇ from the Materials Project"]}, "unpaired_electrons": {"+1": 0, "0": 1}}, "structure": {"cell": {"a": 3.979, "b": 5.754, "c": 6.978, "beta": 104.16}, "sites": [["Ag", "1a", 0, 0, 0], ["La", "1c", 0, 0, 0.5], ["La", "2n", 0.3854, 0.5, 0.2258], ["O", "2l", 0.5, 0.2538, 0.5], ["O", "4o", 0.1375, 0.2487, 0.8332]], "relaxed_in": "r²SCAN", "starting_structure": "a calculated one, made by putting other elements into a structure from the Materials Project or the Crystallography Open Database and relaxing it with the learned potential PET-OMat"}, "ground_state": {"method": "r²SCAN", "program": "our DFT code", "energy_above_hull_meV_per_atom": 0, "magnetic_order": "none"}, "notes_on_the_results": {"notes": ["Charges from +1 to −1 were calculated, in a supercell of 60 atoms whose images lie 10.5 Å apart. There, at one mean-value k-point, away from Γ, VASP relaxed 13 defect structures with PBEsol, and then, with r²SCAN, the best at each charge that the defect held. A relaxation stops, often at its first step in the second functional, once it is predicted to gain under 4 meV more in the first or 8 meV in the second, and that gain is counted. One that runs out of steps may have up to 50 meV left. The size correction (after Kumagai and Oba) uses a static permittivity of 15 to 22 by axis. Of two sites it is on the one that is lowest at a charge of +1, by 0.81 eV in PBEsol. Its other charges were started only there, and on another site its levels may differ.", "Aligned by the mean electrostatic potential, HSE06's valence-band top lies 0.76 eV below r²SCAN's, and its conduction-band bottom 0.32 eV above r²SCAN's, whose gap is 1.39 eV with the supercell's settings. Unless it is said below, a deep level stays put while those edges move, so its depth changes by that edge's shift.", "The formation energies and levels are from single points in our DFT code with r²SCAN, at the same k-point, on the structures that VASP relaxed: the perfect cell's and the defect's at charges of +1, 0 and −1, and also as the trapped electron distorts it. The elements' energies are our DFT code's too, as the chemical potentials are. The structures, the spins, the orbitals that decide which states count and the relaxation that follows a capture are VASP's. So are r²SCAN's own gap and band edges above.", "It isn't known whether the defect can turn negative.", "At a charge of +1, it has 6 O at 2.04 to 2.30 Å, where La had 6 O at 2.33 to 2.50 Å. At a charge of 0 the defect has the localised electron. 36% of its orbital is on one Ag, with 49% in all on four O nearby. The Ag's 4 bonds to O, of 2.00 to 2.08 Å, lengthen by between 0.08 and 0.17 Å.", "By these energies the crystal can't form from O₂ at 1000 K and 1 bar (−1.10 eV for O), so the growth that needs the least of that gas is taken, whether or not it is the best.", "The following capture's numbers are only for information, and aren't settled, since the energy of one of its two charges isn't. At a charge of 0 the defect can capture a hole from the valence-band top, which frees 1.61 eV. The atoms then move, by 1.7 amu^½ Å in mass-weighted distance, and give 0.68 eV to phonons, so the emission peaks at 0.93 eV. Of that relaxation, 0.22 eV is the correction for the cell's size, mostly for the ions' polarisation beyond it. The motion and its forces are only those within the cell. By the forces that set off that motion, the phonons' mean energy is 50 meV, and so the Huang–Rhys factor is 14. That makes the band 0.44 eV wide at half its height in the cold, and 0.50 eV at 300 K. The two states' parabolas cross 0.32 eV up, which is the classical barrier to capture without light. Any error in HSE06's gap passes into these energies.", "Where Zr has a partly filled d or f shell, its levels are less sure, since r²SCAN misplaces such a shell. At a charge of −1 the extra electrons spread widely from each of the search's usual starting structures that settled in PBEsol, whose conduction band lies too low. So four distorted starting structures were relaxed again at a k-point where that band lies 0.06 eV higher. The lowest structure that kept those electrons localised gave no such state back at the usual k-point, with its atoms held. A DX centre isn't ruled out.", "At a charge of 0 the electron is loosely trapped. In our tests such ones came out up to 1.1 eV deeper than in HSE06, so that charge's energy and levels aren't settled.", "These numbers aren't settled, and are only for information. With the Fermi level at the valence-band top, the formation energy came out at 1.31 eV at a charge of 0. A localised carrier's energy is from an orbital of the distorted cell without it, and moves with its band edge from r²SCAN to HSE06. Counted from the valence-band top, the runs put the level (+1/0) at 1.61 eV.", "With the Fermi level less than 0.30 eV above the valence-band top its energy is below zero, so it would form until it had pushed the Fermi level back.", "Only the nearest neighbours are listed, so longer bonds may be left out. HSE06 often makes so wide a gap too narrow, by a few tenths of an eV or, in the widest, by over 2 eV, so levels may lie further from one edge or both than is given, and one just inside the true gap may be missed. The edges' error also passes into the formation energies of charged states, and of those with a shallow or localised carrier.", "The remaining notes are on the crystal's structure and ground state.", "The crystal's relaxation began in space group P-1 with 10 atoms in the primitive cell, and ended within 0.03 Å of the higher symmetry of space group P2/m."]}, "run_times": {"this_property": ["Our DFT code, r²SCAN single point (10 atoms, 60 k-points): 18 s on 4 vCPUs (Intel Xeon).", "Our DFT code, r²SCAN single point (10 atoms, 256 k-points): 6 s on 16 vCPUs (AMD EPYC).", "Our DFT code, HSE06 single point with band energies (10 atoms, 108 k-points, bands at 4 k-points): 3.4 min on 16 vCPUs (Intel Xeon).", "Our DFT code, r²SCAN single point with band energies (10 atoms, 128 k-points, bands at 4 k-points): 22 s on 4 vCPUs (Intel Xeon).", "Our DFT code, r²SCAN DFPT Γ-point phonons, permittivity and Born charges with their ground state (10 atoms, 90 k-points, further k-points of its own for the field's response): 38 s on 16 vCPUs (AMD EPYC).", "pydefect, finite-size charge corrections, 21 runs: 2 to 5 s each on 4 vCPUs, summing to 59 s.", "Our DFT code, r²SCAN single point, 5 runs (60 atoms, 1 k-point): from 16 s (charged cell) to 1.8 min (spin-polarised) on 4 vCPUs (Intel Xeon), summing to 3.9 min.", "Our DFT code, r²SCAN single point with band energies (10 atoms, 128 k-points, bands at 16 k-points): 22 s on 4 vCPUs (Intel Xeon).", "Its runs, timed or not, include those on the perfect crystal, and any on an element, but not those behind its hull of competing phases."]}}